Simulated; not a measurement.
{"formula": "SrAu2Si2", "space_group": "I4/mmm", "property": "Seebeck coefficient against doping and temperature", "of": {"carriers": "electrons"}, "method": {"name": "Boltzmann equation at a constant relaxation time, on HSE06's bands with spin–orbit coupling, as our own script fitted them to its levels and r²SCAN's", "program": "The DFT code and BoltzTraP2 26.3.1", "known_error": "In our tests on five undoped semimetals at 300 K, it had the wrong sign in two, and missed the measured coefficients by 8 to 79 μV/K, while it gave another, Fe₂VAl, a false gap of about 1 eV. In later tests with the DFT code on ScAs and WSi₂, whose bands overlap by over 1 eV, it had the right signs, and missed their small coefficients by up to 7 μV/K. Our only test on a doped crystal whose bands overlap by over 0.1 eV in r²SCAN was Cu₃SbSe₄, which is really a semiconductor, and there it missed measured coefficients by up to 370 μV/K."}, "notes": ["Each mass is that of one parabolic band with as many electrons and the same conductivity or Seebeck coefficient. Those are of the electrons alone, and count the undoped crystal's own among them.", "The values without an axis are for grains of all orientations side by side.", "While one sign of carrier conducts, the coefficient depends on how the relaxation time changes with energy, and not on its length. The second set of values has scattering in proportion to the density of states, which in doped crystals missed measurements by more, nearly always falling short, and sometimes had the wrong sign. Among undoped semimetals it had the measured sign in CoSi, NbP, NbAs, TaAs and ScAs, but on r²SCAN's bands not in Fe₂VAl.", "Doping only moves the Fermi level in the static crystal's bands, which is crude at 10²¹ per cm³. Phonon drag and polarons are left out, and whether the crystal can be so doped or so heated isn't calculated."], "caution": "Some of these results are doubtful; see the notes after them.", "structure": {"cell": {"a": 4.429, "c": 10.126}, "sites": [["Sr", "2a", 0, 0, 0], ["Au", "4d", 0, 0.5, 0.25], ["Si", "4e", 0, 0, 0.3829]], "relaxed_in": "r²SCAN", "starting_structure": "a calculated one from the Materials Project"}, "values": {"seebeck_coefficient_microvolt_per_K": null}, "ground_state": {"method": "r²SCAN", "program": "dft", "energy_above_hull_meV_per_atom": 7, "magnetic_order": "none"}, "notes_on_the_results": {"notes": ["The interpolation misses further points by about 19 meV, which is more than our check allows. So the figures are only a guide, and aren't counted as this crystal's values.", "The bands are r²SCAN's, corrected by a fit to HSE06's own levels at 97 k-points. Near the edges the fit misses a point that is left out of it by about 19 meV, on average.", "The bands have an overlap of 3.52 eV, against an overlap of 3.15 eV in r²SCAN with spin–orbit coupling. A narrow gap or an overlap can change much with the method, and these results with it.", "Within 0.3 eV of their bottom, the conduction bands have minima at the zone-boundary point k = (0.5, 0.5, 0.5) (2 valleys). Here k is in the reciprocal axes of the conventional cell. Valleys with a barrier of under 15 meV between them count as one.", "BoltzTraP2 interpolated the bands from 788 k-points that symmetry leaves distinct, and misses further points in and around the overlap by about 19 meV.", "If the real crystal has a gap, even HSE06 may leave it too narrow or closed, since the structure was relaxed without one, which can move the bonds that set it.", "The undoped crystal's own electrons and holes change the coefficient by 10 μV/K or more up to 10²¹ per cm³ at 300 K, up to 10²¹ at 600 K and up to 10²¹ at 900 K, and the second set's often at heavier doping and lower temperature too. Those values hang on the overlap, and on giving electrons and holes the same relaxation time.", "The undoped values hang on the overlap, and the coefficient above all on the assumption that electrons and holes have the same relaxation time.", "The highest power factor is sought among the dopings of 10¹⁷ to 10²¹ per cm³ that give the coefficient the carriers' own sign, and leave the Fermi level within 0.5 eV of the overlap. At 300, 600 and 900 K it is still rising at one of those limits. At 300, 600 and 900 K its coefficient is under 100 μV/K in size, so the carriers' own conduction of heat would leave a poor thermoelectric.", "The remaining notes are on the crystal's structure and ground state.", "Learned potentials relaxed some other structures of this formula and put them higher, and DFT didn't calculate them, so one may still be lower."]}, "run_times": {"this_property": ["r²SCAN+SOC single point with band energies, 10 runs (5 atoms, 512 k-points): from 7 s (bands at 12 k-points) to 23 s (bands at 130 k-points) on 16 vCPUs (AMD EPYC), summing to 2.2 min.", "r²SCAN+SOC single point with band energies (5 atoms, 512 k-points, bands at 4 k-points): 20 s on 4 vCPUs (AMD EPYC).", "Gaussian-process model of a hybrid's correction to the bands, 5 runs: 1 to 2 s each on 4 vCPUs (AMD EPYC), summing to 9 s.", "HSE06+SOC single point with band energies, 4 runs (5 atoms, 75 k-points, light settings): from 3.5 min (bands at 20 k-points) to 4.7 min (bands at 25 k-points) on 16 vCPUs (AMD EPYC), summing to 17 min.", "BoltzTraP2, band interpolation and Boltzmann transport (5 atoms, 7 bands, 788 irreducible k-points): 30 s on 4 vCPUs (AMD EPYC).", "BoltzTraP2, band interpolation and search for valleys (5 atoms, 7 bands, 788 irreducible k-points): 29 s on 4 vCPUs (AMD EPYC).", "Together these used 5.2 vCPU-hours."]}}